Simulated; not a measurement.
{"formula": "La2FeSbO7", "space_group": "Imma", "property": "electronic permittivity and Born charges", "method": {"name": "HSE06 perturbation theory, with the ions held, on the structure from r²SCAN+U (U = 2.5 eV on Fe), in its magnetic order", "program": "dft", "known_error": "In our tests of HSE06 on 15 magnetic insulators, beside four in which it gave no value or didn't finish, the electronic permittivity was typically 6% from the measured one, and no crystal's mean error was much over 10%, except in two compounds of Eu, whose values were 20 and 51% too high."}, "notes": ["The indices and the reflectance, at normal incidence, hold well below the gap and above the vibrations, and the polarisability is by Clausius and Mossotti's relation. A single permittivity is a mean over directions, and the single index and the reflectance follow from the mean electronic permittivity. The principal indices are listed lowest first, and the birefringence is their spread.", "Tensors have x along a and y in the plane of a and b, and a Born tensor is that of the atom at its site's listed position, with a row for each direction of the field. An element's sites are numbered in the structure's order.", "The structure's stability wasn't tested in HSE06.", "The values leave out spin–orbit coupling.", "The remaining notes are on the crystal's structure and ground state.", "In our tests on oxides, the gap in r²SCAN with a U missed measured ones by 0.5 eV on average, and was about as often too wide as too narrow.", "r²SCAN+U can choose the wrong magnetic order, or give one to a crystal that really has none."], "values": {"electronic_permittivity": 4.37, "refractive_index": 2.09, "principal_refractive_indices": [2.058, 2.074, 2.139], "birefringence": 0.081, "reflectance_below_the_gap": 0.125, "electronic_polarisability_Å3_per_formula_unit": 18.7, "electronic_permittivity_tensor": [[4.58, 0, 0], [0, 4.24, 0], [0, 0, 4.3]], "born_charges_e": [{"site": "La1", "mean": 4.09, "tensor": [[3.84, 0, 0], [0, 4.33, 0.18], [0, 0.11, 4.11]]}, {"site": "La2", "mean": 4.12, "tensor": [[4.32, 0, 0.37], [0, 3.89, 0], [0.36, 0, 4.16]]}, {"site": "Fe", "mean": 4.07, "tensor": [[4.38, 0, -0.54], [0, 3.97, 0], [-0.43, 0, 3.86]]}, {"site": "Sb", "mean": 5.05, "tensor": [[5.15, 0, 0], [0, 4.96, -0.36], [0, -0.23, 5.03]]}, {"site": "O1", "mean": -2.81, "tensor": [[-2.91, 0, 0], [0, -2.71, 0], [0, 0, -2.81]]}, {"site": "O2", "mean": -2.41, "tensor": [[-1.86, 0, 0], [0, -3.2, 0], [0, 0, -2.17]]}, {"site": "O3", "mean": -2.71, "tensor": [[-3.58, 0, 0], [0, -2.09, 0], [0, 0, -2.44]]}, {"site": "O4", "mean": -2.35, "tensor": [[-2.34, -0.1, -0.35], [-0.13, -2.29, -0.32], [-0.39, -0.31, -2.44]]}]}, "structure": {"cell": {"a": 7.45, "b": 7.532, "c": 10.566}, "sites": [["La", "4a", 0, 0, 0], ["La", "4c", 0.25, 0.25, 0.25], ["Fe", "4d", 0.25, 0.25, 0.75], ["Sb", "4b", 0, 0, 0.5], ["O", "4e", 0, 0.25, 0.1262], ["O", "4e", 0, 0.25, 0.4282], ["O", "4e", 0, 0.25, 0.8298], ["O", "16j", 0.1957, 0.0422, 0.6241]], "relaxed_in": "r²SCAN+U (U = 2.5 eV on Fe)", "starting_structure": "a guess, made by putting other elements into another crystal's structure, and relaxing or resizing it with learned potentials"}, "ground_state": {"method": "r²SCAN+U", "program": "dft", "energy_above_hull_meV_per_atom": 18, "magnetic_order": "antiferromagnetic"}, "run_times": {"this_property": ["HSE06 single point (22 atoms, 16 k-points, spin-polarised): 36 s on 16 vCPUs (AMD EPYC).", "HSE06 DFPT permittivity and Born charges with their ground state (22 atoms, 16 k-points, further k-points of its own for the field's response, spin-polarised): 3.9 min on 32 vCPUs (AMD EPYC).", "Together these used 2.2 vCPU-hours."]}}